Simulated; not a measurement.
{"molecule": "AlOF2", "what": "The cross section and rate for the ionisation of difluorooxoaluminium by electrons, with its polarisability, in the gas", "formula": "AlF2O", "about": "Each species is calculated as one molecule in vacuum, in its lowest form found. Molecules are chosen to fill series, and some have never been made.", "series": ["The ions of MOF2, in the gas", "The ions of AlOFₙ, in the gas"], "method": {"structure": "The lowest form found of the neutral, a doublet, from starts that the learned potential OrbMol-v2 proposed. It was relaxed in ωB97X-D3(BJ), in PySCF.", "cross_section": "The binary-encounter-Bethe (BEB) model of Kim and Rudd (Phys. Rev. A 50, 3954), a formula with no fitted constant, on the binding and kinetic energies of Hartree–Fock orbitals from PySCF 2.15.1. Those are in def2-TZVP. The level with the largest share (100%) of the orbital that ωB97X-D3(BJ)'s ion lacks is moved to ωB97M-V's vertical ionisation energy, as is any that lies above that, and the others keep Hartree–Fock's energies, which are often too deep. The rates depend strongly on those levels, so they're rougher than the peak. It's the total over all the ions that a collision gives, but leaves out excitation followed by autoionisation. Orbitals of like energies are listed together. Atoms beyond Ne have that basis uncontracted, and SBKJC core potentials, after Huo and Kim (Chem. Phys. Lett. 319, 576). Ionisation from those cores is left out.", "on_G₀W₀'s_levels": "The same sum, on ωB97X-D3(BJ)'s orbitals in that basis, with their binding energies from PySCF's G₀W₀ (density-fitted, by analytic continuation), and with no level moved. Each estimates a band of the photoelectron spectrum, without spin–orbit coupling, though beyond about 20 eV a real band often breaks up into satellites. Levels that DFT puts deeper than 40 eV only keep DFT's energies, and are marked so. A level's make-up is Löwdin's, in the free atoms' orbitals. Each spin has levels of its own, which only roughly stand for the ion's multiplets.", "dipole_and_polarisability": "ωB97M-V without its VV10 term, in PySCF, with all electrons in x2c-TZVPPall and diffuse functions. The polarisability is the electronic part alone, from the dipole in small static fields."}, "checks_against_measurements": ["On 13 measured peak cross sections of main-group molecules (etchants, CO2 and halides of Si, Ga, Ge and Sn), BEB on Hartree–Fock's levels is off by a mean of 1.54 Å² (20.6%), and it misses the limits that were set beforehand (20% in values, 50% in their differences, and 85% of those with the right sign). Its mean signed error is -9.8%, and its largest is 3.71 Å². Its differences between related molecules are 38% off, and 10 of the 11 that are clearly not zero have the right sign. On those 13, BEB on G₀W₀'s levels is off by 22.7%, and misses the limits too. On 7 more (alcohols, oxides of nitrogen and C2H2), which are too few to judge, the two are off by 12.5% and 20.6%, or 16.1% and 19.5% with a rough value for SiMe4.", "The rates, and the cross sections away from the peak, aren't checked.", "On 240 measured photoelectron bands up to 20 eV, of 50 small closed-shell molecules with no metal (matched in order), G₀W₀ is off by a mean of 0.24 eV (1.6%) and at most 1.0 eV, which passes the limit of 3% that was set beforehand. On 58 measured first bands of closed shells, many with heavy atoms, G₀W₀ is off by a mean of 0.15 eV (1.3%) and at most 0.5 eV, which passes the limit of 3% that was set beforehand. Radicals' aren't checked.", "On 16 measured polarisabilities (of hydrides, halides, three metallocenes and OsO4), ωB97M-V is off by a mean of 0.31 Å³ (3.6%), which passes the limit of 6% that was set beforehand, as do its trends. It had no case like this one, so this counts as unchecked."], "vertical_ionisation_energy_eV": {"ωB97M-V": 12.97, "PBE0-D3(BJ)": 12.82, "r²SCAN-D4": 12.62, "B2GP-PLYP-D3(BJ)": 12.96, "CCSD(T)": 12.97}, "Hartree–Fock_orbitals_[binding_eV,kinetic_eV,electrons]": [[14.1, 57.0, 1, "moved to the ionisation energy"], [15.4, 60.9, 2], [16.5, 64.9, 1], [17.4, 82.3, 2], [17.8, 79.6, 4], [18.1, 75.9, 3], [18.8, 79.2, 2], [19.7, 74.1, 2], [32.4, 75.1, 1], [36.9, 80.5, 1], [42.8, 104.0, 4], [560.9, 794.6, 2], [715.3, 1013.4, 4]], "BEB_cross_section_Å²": {"15 eV": 0.051, "20 eV": 0.577, "30 eV": 2.21, "50 eV": 3.99, "70 eV": 4.75, "100 eV": 5.09, "200 eV": 4.65, "500 eV": 3.05, "1000 eV": 1.94}, "its_peak": {"eV": 110, "Å²": 5.11}, "BEB_rate_coefficient_for_Maxwellian_electrons_m³_per_s": {"kT = 2 eV": {"value": 1.2e-17, "with_the_methods'_highest_and_lowest_ionisation_energies": [1.2e-17, 1.4e-17]}, "kT = 3 eV": {"value": 2.1e-16, "with_the_methods'_highest_and_lowest_ionisation_energies": [2.1e-16, 2.2e-16]}, "kT = 5 eV": {"value": 2.5e-15, "with_the_methods'_highest_and_lowest_ionisation_energies": [2.5e-15, 2.5e-15]}, "kT = 10 eV": {"value": 2.1e-14, "with_the_methods'_highest_and_lowest_ionisation_energies": [2.1e-14, 2.1e-14]}}, "on_G₀W₀'s_levels": {"G₀W₀_levels_[binding_eV,kinetic_eV,electrons,make-up]": [[13.1, 58.8, 1, "93% O 2p"], [13.9, 61.7, 1, "93% O 2p"], [14.2, 64.4, 1, "82% O 2p"], [15.0, 68.3, 1, "77% O 2p"], [15.3, 80.1, 1, "57% F 2p, 43% O 2p"], [15.9, 83.2, 3, "99% F 2p"], [16.2, 76.1, 4, "80% F 2p"], [16.4, 75.4, 1, "84% F 2p"], [17.1, 81.0, 2, "91% F 2p"], [18.0, 73.5, 2, "83% F 2p"], [29.4, 77.2, 1, "85% O 2s"], [31.5, 80.7, 1, "87% O 2s"], [37.1, 104.7, 4, "90% F 2s"], [524.6, 794.0, 2, "100% O 1s", "DFT's"], [673.6, 1012.9, 4, "100% F 1s", "DFT's"]], "BEB_cross_section_Å²": {"15 eV": 0.0798, "20 eV": 1.01, "30 eV": 2.87, "50 eV": 4.84, "70 eV": 5.62, "100 eV": 5.93, "200 eV": 5.32, "500 eV": 3.45, "1000 eV": 2.18}, "its_peak": {"eV": 104, "Å²": 5.94}, "BEB_rate_coefficient_for_Maxwellian_electrons_m³_per_s": {"kT = 2 eV": 2.1e-17, "kT = 3 eV": 3.3e-16, "kT = 5 eV": 3.6e-15, "kT = 10 eV": 2.7e-14}, "agreement": "Its first level, at 13.10 eV, is 1% above ωB97M-V's vertical ionisation energy. Its peak is 16% above that on Hartree–Fock's levels, and its rate at kT = 3 eV is 61% above theirs."}, "in_ωB97M-V": {"dipole_moment_D": 0.17, "mean_polarisability_Å³": 3.56}, "atoms_in_ωB97X-D3(BJ)_Å": "Al 0.000 0.000 0.000; O 0.823 1.058 1.094; F -0.103 -1.594 0.359; F -0.653 0.625 -1.364", "run_times": ["ωB97X-D3(BJ) relaxations of a neutral species, with its vibrations, and its single points in four functionals and with spin–orbit coupling, and its ions at that structure, its Hartree–Fock orbitals and its dipole in small fields, in PySCF (4 atoms): 181 s on 4 vCPUs (AMD EPYC).", "ωB97X-D3(BJ) single points of a neutral and its cation, with the neutral's Hartree–Fock orbitals and G0W0 levels, in PySCF (4 atoms): 31 s on 4 vCPUs (Intel Xeon)."]}